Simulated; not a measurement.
{"material": "amorphous Ge₃₂As₂₈Se₂₄.₈Te₁₅.₂", "family": "chalcogenide glasses", "design": {"Ge": 32, "As": 28, "Sb": 0, "Si": 0, "Ga": 0, "chalcogens": {"Se": 62, "Te": 38}}, "nominal_atomic_percent": {"Ge": 32, "As": 28, "Se": 24.8, "Te": 15.2}, "method": "A learned potential (a NEP fitted to r²SCAN-D3) cooled 16 melts of about 400 atoms from 1400 K at 0.5 K/ps in LAMMPS. The melts were cooled under 0.1 GPa, which was then released. The densities and neighbours are the potential's, at 300 K, over the 16 that stayed amorphous. The mean coordination counts an atom's neighbours, which lie within 1.18 times the sum of the covalent radii. The neighbours are counted in the same way. The rest are means over small cells, which the potential quenched faster. r²SCAN-D3 in the DFT code relaxed the atoms without spin, in a cell whose volume the potential had set, and HSE06 was run on the result. A gap lies between a cell's highest filled and lowest empty levels at Γ. The gap without tail states leaves about four orbitals per hundred atoms out of each band. The formation energy is from the elements' crystals, with no correction. The quench is many orders of magnitude faster than any real melt's, and the glass has no hydrogen or pores, so a deposited film may be denser or lighter. This composition may crystallise or unmix when it is really melted. In tests r²SCAN-D3 lowered the potential's resting cells by 20 to 75 meV/atom, so the potential's structures are approximate.", "check_against_measurements": {"summary": "This method's density was compared with 44 bulk chalcogenide glasses. It was 5% low on average and 12% low at worst, and a change between any two was off by 4.4% (root mean square). Between like glasses of one series it did no better than keeping the volume of an atom constant. The error follows the composition, for a reason that is unchecked. Ge–As–Se glasses with at most 25% Ge and at least 60% Se were 6 to 10% too light and GeS₂ 12%, while selenides with 33 to 40% Ge were within 2%, glasses with Ga within about 3%, and tellurides 0 to 5% too light. The number density is the same quantity over the known mean mass, so it has the same errors. No deposited film was compared, and nor was any gap, formation energy or coordination number.", "properties": {"density": {"bar": "met", "least_change_taken_as_resolved": "13%"}, "number density": {"bar": "met", "least_change_taken_as_resolved": "13%"}}}, "density_g_per_cm3": {"mean": 4.76, "standard_error": 0.009}, "atoms_per_nm3": {"mean": 34.456, "standard_error": 0.062}, "mean_coordination": {"mean": 2.97, "standard_error": 0.004}, "formation_energy_ev_per_atom": {"mean": -0.007, "standard_error": 0.002}, "r2scan_gap_ev": {"mean": 0.539, "standard_error": 0.044}, "r2scan_gap_without_tail_states_ev": {"mean": 1.273, "standard_error": 0.035}, "hse06_gap_ev": {"mean": 0.786, "standard_error": 0.057}, "hse06_gap_without_tail_states_ev": {"mean": 1.648, "standard_error": 0.038}, "each_glass_density_g_per_cm3": [4.737, 4.784, 4.708, 4.745, 4.745, 4.733, 4.786, 4.823, 4.743, 4.805, 4.74, 4.782, 4.776, 4.803, 4.745, 4.712], "neighbours": {"As": {"As": {"number": 1.446, "distance_angstrom": 2.502}, "Ge": {"number": 1.151, "distance_angstrom": 2.504}, "Se": {"number": 0.219, "distance_angstrom": 2.435}, "Te": {"number": 0.265, "distance_angstrom": 2.661}}, "Ge": {"As": {"number": 1.007, "distance_angstrom": 2.504}, "Ge": {"number": 0.534, "distance_angstrom": 2.54}, "Se": {"number": 1.457, "distance_angstrom": 2.438}, "Te": {"number": 0.84, "distance_angstrom": 2.693}}, "Se": {"As": {"number": 0.248, "distance_angstrom": 2.435}, "Ge": {"number": 1.88, "distance_angstrom": 2.438}, "Te": {"number": 0.003, "distance_angstrom": 2.679}}, "Te": {"As": {"number": 0.488, "distance_angstrom": 2.661}, "Ge": {"number": 1.769, "distance_angstrom": 2.693}, "Se": {"number": 0.005, "distance_angstrom": 2.679}, "Te": {"number": 0.043, "distance_angstrom": 2.934}}}, "small_cells": {"asked": 6, "relaxed": 6, "with_hse06": 6, "whose_relaxation_ended_early": 0, "with_crystalline_order": 0}, "run_times": ["a learned potential's quench at 0.5 K/ps in LAMMPS, 4 melts to a run, 4 runs (399 to 400 atoms): 7,209 to 7,844 s each on 4 vCPUs (AMD EPYC).", "a learned potential's quench of 6 small cells in LAMMPS (79 atoms): 376 s on 4 vCPUs (AMD EPYC).", "r²SCAN-D3 relaxation, 6 runs (78 to 80 atoms): 139 to 637 s each on 16 vCPUs (AMD EPYC, Intel Xeon).", "r²SCAN-D3 single point, 6 runs (78 to 80 atoms): 9 to 33 s each on 16 vCPUs (AMD EPYC, Intel Xeon).", "HSE06 single point, 6 runs (78 to 80 atoms): 30 to 69 s each on 16 vCPUs (AMD EPYC, Intel Xeon)."]}